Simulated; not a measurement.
{"formula": "Rb2ZnF4", "space_group": "I4/mmm", "property": "band gap under pressure", "method": {"name": "r²SCAN, from cells of slightly less and more volume with the shape and atoms relaxed, at 0 K", "program": "dft", "known_error": "In our tests of r²SCAN on nine mostly stiff crystals without moments, the gap's dE/d ln V was on average 1.0 eV from the measured one and its dE/dP 7 meV per GPa, though a soft crystal's error per GPa can be many times that."}, "notes": ["The remaining notes are on the crystal's structure and ground state.", "The gap of a halide in r²SCAN is typically 25 to 35% too narrow, by our tests."], "values": {"gap_slope_with_pressure_meV_per_GPa": 31.1, "gap_slope_with_log_volume_eV": -1.44, "least_direct_gap_slope_with_log_volume_eV": -3.6, "hydrostatic_bulk_modulus_GPa": 46.5}, "structure": {"cell": {"a": 4.131, "c": 13.675}, "sites": [["Rb", "4e", 0, 0, 0.3538], ["Zn", "2a", 0, 0, 0], ["F", "4c", 0, 0.5, 0], ["F", "4e", 0, 0, 0.147]], "relaxed_in": "r²SCAN", "starting_structure": "a calculated one from the Materials Project"}, "ground_state": {"method": "r²SCAN", "program": "dft", "energy_above_hull_meV_per_atom": 0, "band_gap_eV": 5.16, "magnetic_order": "none"}, "notes_on_the_results": {"notes": ["With 2% less and more volume (steps of 0.02 in ln V), and the shape and atoms relaxed, the pressure changes by +0.99 and −0.87 GPa, which is a bulk modulus of 46.5 GPa. Each 1% of volume changes a by 0.33% and c by 0.35%.", "The r²SCAN gap changes by +30 meV when squeezed and by −28 meV when stretched, so dE/d ln V is −1.44 eV and dE/dP is 31.1 meV per GPa.", "The least direct gap changes by +73 meV when squeezed and by −71 meV when stretched, so its dE/d ln V is −3.60 eV and its dE/dP is 77.3 meV per GPa."]}, "run_times": {"this_property": ["r²SCAN relaxation in a fixed cell, 5 runs (7 atoms, 400 k-points): from 7 s (1 step) to 23 s (4 steps) on 4 vCPUs (Intel Xeon), summing to 84 s.", "r²SCAN single point with band energies, 3 runs (7 atoms, 72 k-points, bands at 40 k-points): 5 to 9 s each on 4 vCPUs (Intel Xeon), summing to 20 s.", "Together these used 6.9 vCPU-minutes."]}}